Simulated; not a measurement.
{"formula": "CaMgSi2O6", "space_group": "C2/c", "property": "point defect", "of": {"defect": "Mg vacancy"}, "method": {"name": "r²SCAN supercell at one k-point, searched from several starting structures in PBEsol, corrected for its size, and set against HSE06's band edges", "program": "VASP 6.6.1, with our DFT code for the band edges and the permittivity, and pydefect 0.10.1 for the correction", "known_error": "This sort of defect wasn't checked systematically, but donors' levels deeper than 0.1 eV were 0.4 eV from measured ones on average, and anion vacancies' 0.6 eV, and localised holes were up to 0.8 eV too deep; formation energies were 0.5 eV off for Schottky and Frenkel pairs, nearly all in halides, and a like calculation of neutral oxygen vacancies was 0.8 eV off."}, "notes": ["Charges from +4 to −2 were calculated, in a supercell of 80 atoms whose images lie 9.8 Å apart. There, at one mean-value k-point, away from Γ, VASP relaxed 49 defect structures with PBEsol, and then, with r²SCAN, the best at each charge that the defect held. A relaxation stops, often at its first step in the second functional, once it is predicted to gain under 4 meV more in the first or 8 meV in the second, and that gain is counted. One that runs out of steps may have up to 50 meV left. The size correction (after Kumagai and Oba) uses a static permittivity of 7.3 to 9.5 by axis.", "The remaining notes are on the crystal's structure and ground state.", "The gap in r²SCAN is typically 20 to 30% too narrow, by our tests."], "caution": "Some of these results are doubtful; see the notes after them.", "values": {"host_band_gap_eV": 7.01, "stable_charges": [2, -1, -2], "further_charges_may_be_stable": true, "transition_levels": [{"charges": "+2/-1", "above_valence_band_eV": null, "below_conduction_band_eV": null}, {"charges": "-1/-2", "above_valence_band_eV": 2.49, "below_conduction_band_eV": 4.52, "kind": "hole localised at the defect"}], "formation_energy_with_fermi_level_at_valence_band_top_eV": {"+2": null, "+1": 4.8, "0": null, "-1": 6.39, "-2": 8.88}, "formation_energy_with_fermi_level_in_mid_gap_eV": null, "growth_for_these_energies": {"favours_the_defect": "most", "chemical_potentials_from_elements_at_0_K_eV": {"Mg": -5.39}, "in_equilibrium_with": ["O₂ gas at 1000 K and 1 bar", "solid CaSiO₃ from the Materials Project", "solid SiO₂ from the Materials Project"]}, "opposite_growth": {"chemical_potentials_from_elements_at_0_K_eV": {"Mg": -1.36}, "in_equilibrium_with": ["elemental Si", "solid Mg₂SiO₄ from the Materials Project", "solid CaMgSiO₄ from the Materials Project"], "adds_to_formation_energy_eV": 4.04}, "unpaired_electrons": {"+2": null, "-1": null, "-2": null}}, "structure": {"cell": {"a": 9.759, "b": 8.907, "c": 5.26, "beta": 105.98}, "sites": [["Ca", "4e", 0, 0.1993, 0.25], ["Mg", "4e", 0, 0.5913, 0.25], ["Si", "8f", 0.2136, 0.0935, 0.7691], ["O", "8f", 0.1157, 0.4123, 0.1425], ["O", "8f", 0.1382, 0.2505, 0.6798], ["O", "8f", 0.1494, 0.0174, 0.0028]], "relaxed_in": "r²SCAN", "starting_structure": "a measured one from the Crystallography Open Database"}, "ground_state": {"method": "r²SCAN", "program": "our DFT code", "energy_above_hull_meV_per_atom": 0, "magnetic_order": "none"}, "notes_on_the_results": {"notes": ["Aligned by the mean electrostatic potential, HSE06's valence-band top lies 0.84 eV below r²SCAN's, and its conduction-band bottom 0.22 eV above r²SCAN's, whose gap is 5.95 eV with the supercell's settings. Unless it is said below, a deep level stays put while those edges move, so its depth changes by that edge's shift.", "The level (+2/−1) isn't settled, since if the localised hole comes out too deep, it comes out too near the valence band. At the level (−1/−2) the hole is localised on a single O (one with 1 Ca and 1 Si neighbours). Its energy is taken from the orbital that it empties, in the distorted cell with that orbital filled, since r²SCAN would spread it out, and moves with the valence-band top from r²SCAN to HSE06.", "At a charge of −2, its 6 nearest O (at first 2.05 to 2.12 Å away) move about 0.15 Å outwards. At a charge of +2, one O atom nearby moves 1.9 Å, into the empty site, and then has 2 O at 1.42 to 1.54 Å. At a charge of −1 the defect has the localised hole. 83% of its orbital is on one O. The O's bond to Si, of 1.57 Å, lengthens by 0.09 Å, and its bond to Ca, of 2.27 Å, lengthens by 0.20 Å.", "At a charge of 0 it or the atoms near it can rearrange, but the best such structure that was found misses being stable by 0.23 eV where it comes nearest: one O atom nearby moves 1.0 Å, and then has 1 O at 1.49 Å and 1 Si at 1.71 Å, while one other O atom moves 0.5 Å.", "At a charge of +4 at least one starting structure didn't settle, or rearranged the whole cell, and is left out. At a charge of 0 or above, the vacancy's holes can bond the anions around it in many ways. So further starting structures brought those anions together, or moved one towards the empty site. The most promising new structures, if any, were also relaxed in r²SCAN, and count where it finds them clearly lower. A still lower one isn't ruled out.", "Where this defect's charge is +2 or +1, an atom has left its site, or a carrier lies some way off, so the defect has no clear centre. The size correction's point charge is then put at whichever of several places, among the defect's parts, makes the correction largest. One point charge describes so extended a defect only roughly, so those energies and their levels are less sure.", "With the Fermi level at the valence-band top, Si on Mg's site and a distant vacancy of Si together cost 3.5 eV less, so there this vacancy may turn into such a pair. By this method a hole also traps itself in the perfect crystal, by 0.91 eV, so no more than the rest of its depth binds it to the defect.", "O₂ is taken as no richer than at 1000 K and 1 bar, and all else is at 0 K. With the Fermi level near enough to the conduction-band bottom its energy is below zero, so it would form until it had pushed the Fermi level back.", "Only the nearest neighbours are listed, so longer bonds may be left out. HSE06 often makes so wide a gap too narrow, by a few tenths of an eV or, in the widest, by over 2 eV, so levels may lie further from one edge or both than is given, and one just inside the true gap may be missed. The edges' error also passes into the formation energies of charged states, and of those with a shallow or localised carrier.", "Separate calculations, on this crystal or similar ones, suggest that, at a charge of +2, 0, −1 or −2, the vacancy may have a lower structure than this search found. So the values that this is estimated to change most aren't given, and others may be off by some tenths of an eV. The other values and notes are for the structures that were found, which may persist behind a barrier that wasn't calculated.", "At one or more charges, the potentials at the distant atoms, on which the correction for the supercell's size is aligned, disagree among themselves. So that correction is unusually uncertain there, and the values that it's likeliest to spoil aren't given.", "The remaining notes are on the crystal's structure and ground state.", "Learned potentials relaxed some other structures of this formula and put them higher, and DFT didn't calculate them, so one may still be lower."]}, "run_times": {"this_property": ["Our DFT code, r²SCAN single point (20 atoms, 45 k-points): 6 s on 4 vCPUs (AMD EPYC).", "Our DFT code, HSE06 single point (20 atoms, 30 k-points): 35 s on 16 vCPUs (AMD EPYC).", "Our DFT code, r²SCAN single point with band energies (20 atoms, 90 k-points, bands at 4 k-points): 21 s on 4 vCPUs (AMD EPYC).", "Our DFT code, r²SCAN DFPT Γ-point phonons, permittivity and Born charges with their ground state (20 atoms, 45 k-points, further k-points of its own for the field's response): 82 s on 16 vCPUs (Intel Xeon).", "pydefect, finite-size charge corrections, 51 runs: 2 to 6 s each on 4 vCPUs, summing to 2.2 min.", "Its runs, timed or not, include those on the perfect crystal, and any on an element, but not those behind its hull of competing phases."]}}